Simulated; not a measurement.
{"formula": "PtSnF6", "space_group": "C2/m", "property": "large polarons", "method": {"name": "r²SCAN+rVV10, by Fröhlich's model and Feynman's solution of it, from the band masses, the Born charges and the vibrations at Γ, with the response to a field in r²SCAN", "program": "dft", "known_error": "In our tests on six simple semiconductors and halides, the electrons' coupling lay within 20% of the value that follows from measurements in five (listed by Devreese, arXiv:cond-mat/0004497) and was half of it in CuCl (whose measured phonon we took from memory), and holes, edges of d or f bands and compounds of Pb, Bi or Po weren't tested."}, "notes": ["Spin–orbit coupling is left out. Where an edge is made of the levels of Pt or Sn, other than s levels, it can change that carrier's mass severalfold, and the other values change with the mass.", "Masses are in electron masses, at the polar phonons' energy from each band edge, and α is the Fröhlich coupling. The model leaves out short-range forces, which can trap a carrier whatever its α.", "Here k is in the reciprocal vectors of the cell that is given.", "The remaining notes are on the crystal's structure and ground state.", "In our tests on compounds of Rh, Ir, Pd, Pt or Au with oxygen or a halogen, the gap in r²SCAN+rVV10 was typically 30 to 50% narrower than HSE06's, which may itself be too wide.", "With spin–orbit coupling a gap in r²SCAN+rVV10 is usually too narrow, so it needn't be nearer the real one than the gap without."], "caution": "The crystal's structure or ground state is in some doubt; see the notes after the results.", "values": {"electron_frohlich_coupling": 5.16, "electron_polaron_binding_meV": 243, "electron_polaron_mass_m_e": null, "hole_frohlich_coupling": 9.94, "hole_polaron_binding_meV": null, "hole_polaron_mass_m_e": null, "mean_longitudinal_polar_phonon_meV": 44}, "structure": {"cell": {"a": 8.936, "b": 5.595, "c": 4.811, "beta": 109.67}, "sites": [["Pt", "2a", 0, 0, 0], ["Sn", "2d", 0, 0.5, 0.5], ["F", "4i", 0.3107, 0, 0.595], ["F", "8j", 0.0948, 0.2462, 0.8111]], "relaxed_in": "r²SCAN+rVV10", "starting_structure": "a calculated one from the Alexandria database"}, "ground_state": {"method": "r²SCAN+rVV10", "program": "dft", "energy_above_hull_meV_per_atom": 91, "magnetic_order": "none"}, "notes_on_the_results": {"notes": ["ε∞ is 2.68 and ε₀ is 5.17, and 1/ε∞ − 1/ε₀, as a mean over directions, is 0.174. The longitudinal polar modes that screen most lie between 25 and 84 meV. One mean stands for them only roughly.", "Electrons, at a point near k = (0, 0.49, 0.5): the conductivity mass is 2.3, and α uses ⟨√m⟩² = 2.8. Summed over the polar modes, α is 5.16, and with a mean phonon of 44 meV the length √(ħ/2mω) is 5.5 Å. The polaron is bound by 243 meV, and its mass is 17. With the band's anisotropy, the coupling adds to the polaron's mass, to first order, as α = 7.04 would in a round band. By direction and band, the masses run from about 1.1 to 19 or more, so one mass stands for them only roughly. The polaron's mass counts as no value, since at so strong a coupling it rises steeply with any error in α, and the carrier may trap itself.", "Holes, at the zone-boundary point k = (0, 0, 0.5): the conductivity mass is 9.7, and α uses ⟨√m⟩² = 9.7. Summed over the polar modes, α is 9.94, and with a mean phonon of 45 meV the length √(ħ/2mω) is 3.0 Å. The polaron is bound by 605 meV, and its mass is 1500. With the band's anisotropy, the coupling adds to the polaron's mass, to first order, as α = 12.64 would in a round band. By direction and band, the masses run from about 3.2 to 25 or more, so one mass stands for them only roughly. The polaron's binding and mass count as no value, since so strongly coupled a carrier may well trap itself and hop, which a large polaron's model doesn't describe. Many carriers would lie further from the edge than the band was followed, so the conductivity mass and the polaron's mass are rough.", "Each band within 0.12 eV of an edge is calculated out to 0.4 Å⁻¹ from it, and interpolated smoothly between the calculated directions. The conductivity mass is from the carriers' mean squared speed in those bands, by Boltzmann's weights. Their kT is set to two fifths of the phonons' energy, so that a parabolic band's current would be carried at that energy.", "For the coupling and the range of masses, a band is taken as a parabola in each direction, which understates α and the polaron's mass where it flattens further out. Where it doesn't reach the phonons' energy, the parabola is fitted where it comes nearest to that, and is rough. In the coupling, a split-off band counts by its Boltzmann factor at 300 K, or is left out if it's over 0.04 eV away and flat in some direction. A polaron's mass is the conductivity mass times the factor that Feynman's whole solution gives for the ellipsoid that best fits its band.", "The remaining notes are on the crystal's structure and ground state.", "The crystal's relaxation moved far from the starting structure.", "The crystal's relaxation began in space group P-1 with 8 atoms in the primitive cell, and ended within 0.03 Å of the higher symmetry of space group C2/m."]}, "run_times": {"this_property": ["r²SCAN+rVV10 finite-difference Γ-point phonons with their ground state (8 atoms, 150 k-points): 87 s on 16 vCPUs (Intel Xeon).", "r²SCAN DFPT permittivity and Born charges with their ground state (8 atoms, 150 k-points, further k-points of its own for the field's response): 11 s on 16 vCPUs (AMD EPYC).", "r²SCAN+rVV10 single point with band energies, 2 runs (8 atoms, 80 k-points): 7 s (bands at 189 k-points) and 10 s (bands at 393 k-points) on 16 vCPUs (Intel Xeon).", "r²SCAN+rVV10 single point with band energies (8 atoms, 80 k-points, bands at 1 k-point): 8 s on 4 vCPUs (Intel Xeon).", "Together these used 31 vCPU-minutes."]}}